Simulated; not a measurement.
{"series": "CHCCCH2CHC*, on the clean faces of conductors", "what_changes": "the face", "about": "These values are gathered from the members' own records, and the series may have further members that aren't given here. A pair of members is compared in the methods that have both. The methods disagree on it if two put it in opposite orders, each by more than any stated margin, and it's otherwise too close to tell if one is within that margin. Signs are counted likewise. A percentage is null where the mean size is within the margin. Agreement between methods doesn't show that they're right.", "quantities": [{"quantity": "the energy of 6 CH4(g) → CHCCCH2CHC* + 10 H2(g), in eV", "methods_and_checks": ["Plane-wave PAW DFT. rev-vdW-DF2 made the structures and vibrations, from starts that learned potentials proposed, and r²SCAN+rVV10, optB88-vdW and RPBE are single points on those structures. optB88-vdW is close kin to rev-vdW-DF2, so their agreement shows little, and RPBE has no dispersion, so it binds large fragments too weakly. A star marks what is adsorbed. Each fragment is alone in its cell on a clean face, where a film that grows is crowded and rough. Energies are electronic, with no zero-point energy unless they say so. Against 9 binding energies of H, O and small molecules on Ru, Rh and Ir, derived from measurements, the mean absolute error was 0.33 eV (29% of the mean size) in rev-vdW-DF2, 0.49 (43%) in r²SCAN+rVV10, 0.33 (29%) in optB88-vdW and 0.29 (25%) in RPBE. In rev-vdW-DF2, all of them were too strong. RPBE's error is mostly that of NH₃ and two alkanes, which it binds too weakly or not at all. In rev-vdW-DF2, 7 differences between them of over 0.2 eV (0.61 on average) were 25% off, and 100% had the right sign. So rev-vdW-DF2 missed our pass mark (0.2 eV and 25%, with differences under 50% off and 85% right in sign). Trends between faces are barely tested. No measured case had a halogen, a precursor or a large ligand, or was on Mo or a compound."], "members": [{"member": "Ir(111)", "rev-vdW-DF2": 5.64, "r²SCAN+rVV10": 6.13, "optB88-vdW": 5.9, "RPBE": 7.79}, {"member": "Rh(211)", "rev-vdW-DF2": 5.4, "r²SCAN+rVV10": 5.97, "optB88-vdW": 5.6, "RPBE": 7.58}], "agreement": {"margin": 0.05, "all methods but RPBE": {"on_each_member's_sign": {"agree": 2, "disagree": 0}, "on_each_pair's_order": {"agree": 1, "disagree": 0}}, "all methods": {"on_each_member's_sign": {"agree": 2, "disagree": 0}, "on_each_pair's_order": {"agree": 1, "disagree": 0}}, "r²SCAN+rVV10 against rev-vdW-DF2": {"on_each_member's_sign": {"agree": 2, "disagree": 0}, "on_each_pair's_order": {"agree": 1, "disagree": 0}, "mean_difference": 0.53, "mean_absolute_difference_as_percent_of_the_mean_size": 9.6, "mean_absolute_difference_in_changes_between_members_as_percent_of_their_mean_size": 33.3}, "optB88-vdW against rev-vdW-DF2": {"on_each_member's_sign": {"agree": 2, "disagree": 0}, "on_each_pair's_order": {"agree": 1, "disagree": 0}, "mean_difference": 0.23, "mean_absolute_difference_as_percent_of_the_mean_size": 4.2, "mean_absolute_difference_in_changes_between_members_as_percent_of_their_mean_size": 25.0}, "RPBE against rev-vdW-DF2": {"on_each_member's_sign": {"agree": 2, "disagree": 0}, "on_each_pair's_order": {"agree": 1, "disagree": 0}, "mean_difference": 2.17, "mean_absolute_difference_as_percent_of_the_mean_size": 39.2, "mean_absolute_difference_in_changes_between_members_as_percent_of_their_mean_size": 12.5}}}]}